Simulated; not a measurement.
{"material": "amorphous Sb₂₅As₁₄Se₆₁", "family": "selector and phase-change alloys", "design": {"base": "Se", "second": "Sb", "second_percent": 25, "third": "As", "third_percent": 14, "fourth": null, "fourth_percent": 0}, "nominal_atomic_percent": {"As": 14.0, "Sb": 25.0, "Se": 61.0}, "method": "One cell of this glass. A learned potential (a NEP) made a melt of about 100 atoms at 1400 K. The DFT code then cooled it on r²SCAN+rVV10's own forces, from 1200 to 300 K at 14 K/ps under 0.3 GPa, at Γ, with large-core PAW datasets, a cutoff of 300 eV, a smearing of 0.15 eV, steps of 10 fs and a loose convergence of the electrons. It then relaxed the atoms and the volume at 0 K, with its usual datasets. One cell's values scatter about the glass's. The load was chosen to bring six trial glasses near their measured densities when a learned potential cooled them. So fast a quench leaves more disorder than a real glass has, and the composition may really crystallise or unmix. The DFT code calculated the cells in r²SCAN+rVV10 at Γ, without spin. A cell counts as relaxed if no force is over 0.15 eV/Å. A learned potential proposes how the ions follow a strain or a field, and directions in which it slides are pinned. That can leave one cell's modulus a fifth too high. The moduli are Voigt's averages, an upper bound. Neighbours are counted within 0.4 Å of the sum of their covalent radii but not across four-membered rings, and their means are over the atoms. The mean bond length averages each kind of bond's median. The formation energy is from the elements' crystals, in the same build and at the same cutoff but on their own k-meshes, with no correction. The electrons' responses are plain r²SCAN's. ε∞ and the Born charges are by perturbation theory, on a shifted 2×2×2 mesh. The spectrum is the DFT code's, of independent electrons on a 2×2×2 mesh, with the empty bands raised by HSE06's shift. Tauc's line is fitted where α is 100,000 to 400,000 per cm. The index is at 1550 nm, from that spectrum alone. The index leaves out the defects' absorption, below the Tauc gap or under 0.25 eV in r²SCAN. From that cut up to the foot of the range of Tauc's fit, or to 0.2 eV above the cut if that is higher, ε₂ is capped by a curve of Tauc's form, (1 − cut/E)², which is scaled to meet the spectrum there, so that ε₂ falls to zero with no step. That shape is a choice. The cut, and the share of ε₂ that the cap keeps, are the whole glass's. A nearly gapless cell's index can be a fifth from the others'. In plain r²SCAN this cell's gap is 1.25 eV at Γ, but 1.15 eV on the spectrum's mesh, so a gap at Γ overstates its band gap.", "check_against_measurements": "None of these values has been checked against measurements.", "atoms_in_the_cell": {"As": 14, "Sb": 24, "Se": 60}, "density_g_per_cm3": 4.893, "youngs_modulus_gpa": null, "mean_coordination": 2.469, "mean_bond_length_angstrom": 2.555, "formation_energy_ev_per_atom": -0.138, "static_dielectric_constant": 18.924, "refractive_index": 3.044, "tauc_gap_ev": 1.658, "bulk_modulus_gpa": null, "shear_modulus_gpa": null, "electronic_dielectric_constant": 9.243, "hse06_gap_between_levels_at_gamma_ev": 1.66, "failures": [], "structure_relaxed_by_dft": {"cubic_cell_side_angstrom": 14.352, "positions_angstrom": {"As": [[9.653, 4.928, 2.227], [1.932, 10.754, 4.085], [4.527, 2.858, 6.887], [13.356, 1.685, 9.718], [13.257, 12.111, 9.681], [5.668, 7.021, 9.932], [11.208, 5.896, 3.972], [12.591, 9.017, 11.964], [11.656, 11.2, 1.957], [5.639, 11.681, 1.244], [1.023, 3.807, 12.709], [10.41, 6.854, 10.826], [10.483, 4.353, 13.417], [8.029, 7.912, 4.955]], "Sb": [[10.961, 4.024, 8.1], [2.26, 4.157, 2.252], [4.72, 12.562, 5.589], [8.389, 1.889, 1.088], [11.904, 13.218, 6.914], [13.782, 8.756, 5.893], [3.976, 7.837, 5.683], [8.373, 3.214, 10.591], [5.88, 4.748, 3.938], [8.615, 8.994, 1.21], [12.34, 0.485, 3.237], [9.241, 9.968, 8.427], [10.828, 13.686, 14.278], [5.618, 14.157, 12.624], [14.246, 4.338, 5.428], [1.946, 8.766, 0.95], [4.593, 4.059, 12.208], [8.206, 13.683, 9.429], [1.798, 7.273, 8.767], [1.189, 0.2, 5.964], [13.377, 6.222, 14.239], [4.271, 10.393, 12.39], [8.639, 12.137, 5.211], [3.976, 0.319, 9.317]], "Se": [[2.138, 1.804, 13.293], [5.591, 0.657, 7.347], [5.153, 6.586, 12.233], [11.717, 3.75, 4.887], [2.139, 5.417, 14.29], [5.822, 12.797, 10.307], [13.863, 6.96, 11.763], [3.495, 12.74, 13.27], [11.793, 3.359, 10.538], [8.8, 2.551, 8.103], [10.713, 6.65, 14.292], [7.409, 10.772, 2.622], [0.837, 13.559, 9.739], [8.539, 0.739, 11.628], [13.681, 8.578, 0.853], [1.089, 9.59, 7.7], [9.14, 5.976, 9.074], [8.116, 3.991, 13.88], [1.524, 11.213, 1.76], [1.372, 8.355, 4.121], [12.808, 1.809, 7.389], [2.09, 9.088, 12.725], [12.021, 14.098, 10.502], [2.388, 4.154, 10.776], [13.409, 6.476, 6.992], [0.028, 5.419, 3.079], [9.564, 11.656, 10.393], [7.248, 12.723, 14.018], [1.544, 1.771, 1.231], [8.575, 3.063, 3.425], [8.645, 8.024, 12.043], [7.078, 8.937, 10.547], [10.094, 13.154, 2.408], [4.343, 2.694, 4.542], [14.099, 10.893, 11.57], [9.591, 6.276, 5.73], [2.588, 12.6, 8.405], [11.014, 10.705, 6.648], [11.668, 8.664, 9.714], [13.233, 14.047, 0.885], [5.309, 9.497, 0.281], [5.278, 4.019, 1.407], [6.642, 13.638, 4.247], [5.764, 1.72, 1.275], [10.825, 11.064, 14.04], [10.566, 9.307, 2.936], [5.797, 3.29, 10.039], [13.19, 12.766, 4.617], [9.773, 0.002, 6.03], [7.243, 11.407, 7.312], [4.036, 8.677, 9.208], [7.768, 6.912, 2.67], [4.342, 10.463, 3.941], [0.372, 1.781, 4.03], [2.839, 5.791, 6.898], [2.983, 13.915, 4.219], [4.098, 6.609, 3.358], [2.31, 2.158, 7.555], [11.33, 3.264, 1.015], [6.41, 6.878, 6.402]]}}, "notes_on_the_results": {"why_null": "Values of youngs_modulus_gpa, bulk_modulus_gpa and shear_modulus_gpa that aren't known to be sound are left out."}, "run_times": ["melt and quench on a learned NEP in LAMMPS, and an anneal on PET-MAD-S 1.6, of which only 4 hot melts are used here, 6 runs (98 to 102 atoms): 1,088 to 1,396 s each on 4 vCPUs (AMD EPYC).", "r²SCAN+rVV10 dynamics in the DFT code, for one of a quench's four stages, 16 runs (98 to 102 atoms): 187 to 305 s each on one H100.", "r²SCAN+rVV10 relaxation, 4 runs (98 to 102 atoms): 120 to 139 s each on 8 vCPUs (AMD EPYC).", "r²SCAN optical spectrum and HSE06 levels in the DFT code, 4 runs (98 to 102 atoms): 123 to 148 s each on 16 vCPUs (AMD EPYC).", "r²SCAN+rVV10 elastic constants in the DFT code, with the ions' moves proposed by the learned potential PET-MAD-S 1.6, 4 runs (98 to 102 atoms): 182 to 715 s each on 16 vCPUs (AMD EPYC, Intel Xeon).", "r²SCAN response to a field in the DFT code, 4 runs (98 to 102 atoms): 23 to 29 s each on one H100.", "r²SCAN+rVV10 force constants in the DFT code, along moves proposed by the learned potential PET-MAD-S 1.6, 4 runs (98 to 102 atoms): 126 to 176 s each on 16 vCPUs (AMD EPYC)."]}